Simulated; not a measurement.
{"material": "a (101) superlattice of rutile TiO₂ and GeO₂, with 3 and 1 planes of cations in turn, stress-free", "wanted": "its energy against competing phases", "series": ["a (101) superlattice of rutile TiO₂ and another oxide, with 3 and 1 planes of cations in turn, stress-free: that oxide changes", "a (hkl) superlattice of rutile TiO₂ and GeO₂, with 3 and 1 planes of cations in turn, stress-free: the layers' plane changes", "a (101) superlattice of rutile TiO₂ and GeO₂, stress-free: the number of planes of each changes"], "method": "Plane-wave PAW DFT in VASP 6.6.1 (a patched build, r10), at 0 K and without spin, in a neutral periodic cell, Ti₁₂Ge₄O₃₂. It has a cutoff of 600 eV, mostly the GW potentials, a correction for Pulay stress, and 32 k-points, moved a quarter of a step off Γ. The learned potential PET-MAD searched for distortions from 34 shaken starts, and PBEsol relaxed its lowest minimum. Each functional relaxed the atoms and the lattice itself, and went on downhill wherever a vibration at Γ was unstable, alone or with a strain, whose stiffness was taken from the learned potential. So only distortions with this cell's period were tried. Each other phase has its own search and relaxations, in a cell and on a k-mesh of its own. HSE06's energies are for the r²SCAN+rVV10 structures, as PBEsol's on a fine k-mesh plus the hybrid's change from it on a coarse one.", "definitions": "A formula unit is that of the undoped host, TiO₂, with its share of any added or missing atoms. Energies have no zero-point or thermal part, and no surfaces. A cell's framework is the bonds of the cations on Ti's sites, up to 1.3 times each one's mean length. The cell counts as its phase while it keeps most of the ideal framework's bonds, gains few others, and keeps roughly its shape, so it may be tilted, distorted, or rebuilt around a dopant. Coordinations are Hoppe's effective ones. Other compounds of these elements, which weren't tried, may lie lower.", "known_errors": ["Against measurements, where the first method is judged by marks that were set beforehand.", "The enthalpy from undoped rutile to anatase, brookite and α-PbO₂-type TiO₂, in r²SCAN+rVV10, PBEsol, the LDA and HSE06: 3 changes are off by 169%, 287%, 240% and 305% of their mean size (mark 50%); the sign is right in 0, 0, 0 and 0 of 3 (mark 100%). That misses.", "No superlattice has a check against measurements.", "No energy of splitting has a check against measurements.", "In four cases, finer k-meshes moved these energies by up to 1.5 meV per formula unit (6% of that difference), and HSE06's by up to 4 meV (1% of that one).", "The learned potential slightly favours polar forms. Of the first 135 cells that were searched again from another seed, two ended lower, by 1 and 4 meV per formula unit. "], "a_formula_unit_could_split_into": {"rutile TiO₂": 0.75, "rutile GeO₂": 0.25}, "its energy over the compounds into which it could split, in meV per formula unit": {"r²SCAN+rVV10": 54.9, "PBEsol": 49.9, "LDA": 55.0, "HSE06": 55.9, "methods_agree_on_the_sign": "yes"}, "each_phase_in_r²SCAN+rVV10": {"rutile": {"space_group": "P2_1/c", "a_b_c_A": [4.536, 4.533, 2.945], "volume_per_formula_unit_A3": 30.28, "mean_bond_A_and_coordination": {"Ti": [1.947, 5.9], "Ge": [1.903, 6.0]}, "framework's_bonds": {"ideal": 96, "lost": 0, "new": 0}, "largest_shift_from_an_ideal_site_A": 0.13, "HSE06_gap_eV": 3.55}, "rutile TiO₂": {"space_group": "P4_2/mnm", "a_b_c_A": [4.584, 4.584, 2.951], "volume_per_formula_unit_A3": 31.0, "mean_bond_A_and_coordination": {"Ti": [1.954, 6.0]}, "framework's_bonds": {"ideal": 48, "lost": 0, "new": 0}, "largest_shift_from_an_ideal_site_A": 0.0, "HSE06_gap_eV": 3.4}, "rutile GeO₂": {"space_group": "P4_2/mnm", "a_b_c_A": [4.404, 4.404, 2.875], "volume_per_formula_unit_A3": 27.87, "mean_bond_A_and_coordination": {"Ge": [1.887, 6.0]}, "framework's_bonds": {"ideal": 48, "lost": 0, "new": 0}, "largest_shift_from_an_ideal_site_A": 0.0, "HSE06_gap_eV": 3.77}}, "run_times": ["a search with the learned potential PET-MAD, 3 runs (24 to 48 atoms): 45 to 166 s each on 16 vCPUs (AMD EPYC).", "PBEsol relaxation in VASP, 2 runs (48 atoms): 1,786 to 2,637 s each on 32 vCPUs (AMD EPYC).", "PBEsol forces on displaced atoms in VASP, 22 runs (48 atoms): 998 to 3,189 s each on 32 vCPUs (AMD EPYC, Intel Xeon).", "r²SCAN+rVV10 relaxation in VASP (48 atoms): 5,085 s on 32 vCPUs (AMD EPYC).", "PBEsol permittivity and Born charges by perturbation theory in VASP, 2 runs (48 atoms): 11,267 to 14,759 s each on 32 vCPUs (AMD EPYC).", "r²SCAN+rVV10 forces on displaced atoms in VASP, 7 runs (48 atoms): 2,021 to 3,214 s each on 32 vCPUs (AMD EPYC, Intel Xeon).", "r²SCAN+rVV10 forces on a crystal that slides across the grid in VASP, 4 runs (24 to 48 atoms): 154 to 3,301 s each on 16 vCPUs (AMD EPYC, Intel Xeon).", "r²SCAN+rVV10 relaxation under constant forces in VASP (48 atoms): 5,204 s on 32 vCPUs (Intel Xeon).", "r²SCAN+rVV10 levels on a fine mesh in VASP (48 atoms): 628 s on 32 vCPUs (Intel Xeon).", "PBEsol relaxation under constant forces in VASP, 2 runs (48 atoms): 1,071 to 2,528 s each on 32 vCPUs (AMD EPYC, Intel Xeon).", "PBEsol levels on a fine mesh in VASP, 2 runs (48 atoms): 266 to 478 s each on 32 vCPUs (AMD EPYC, Intel Xeon).", "LDA relaxation in VASP, 2 runs (48 atoms): 1,280 to 1,791 s each on 32 vCPUs (AMD EPYC).", "LDA forces on displaced atoms in VASP, 7 runs (48 atoms): 890 to 2,072 s each on 32 vCPUs (AMD EPYC, Intel Xeon).", "LDA permittivity and Born charges by perturbation theory in VASP (48 atoms): 11,125 s on 32 vCPUs (AMD EPYC).", "LDA relaxation under constant forces in VASP (48 atoms): 2,301 s on 32 vCPUs (AMD EPYC).", "LDA levels on a fine mesh in VASP (48 atoms): 2,029 s on 32 vCPUs (AMD EPYC).", "HSE06 single point in VASP, 3 runs (24 to 48 atoms): 557 to 1,940 s each on 32 vCPUs (AMD EPYC, Intel Xeon).", "dielectric-dependent hybrid single point in VASP (48 atoms): 1,514 s on 32 vCPUs (Intel Xeon).", "PBEsol relaxation in VASP, 6 runs (24 atoms): 185 to 577 s each on 16 vCPUs (AMD EPYC, Intel Xeon).", "PBEsol forces on displaced atoms in VASP, 9 runs (24 atoms): 512 to 931 s each on 16 vCPUs (AMD EPYC, Intel Xeon).", "r²SCAN+rVV10 relaxation in VASP, 4 runs (24 atoms): 936 to 1,492 s each on 16 vCPUs (AMD EPYC, Intel Xeon).", "PBEsol permittivity and Born charges by perturbation theory in VASP, 2 runs (24 atoms): 937 to 1,226 s each on 16 vCPUs (AMD EPYC).", "r²SCAN+rVV10 forces on displaced atoms in VASP, 4 runs (24 atoms): 676 to 924 s each on 16 vCPUs (AMD EPYC, Intel Xeon).", "LDA relaxation in VASP, 2 runs (24 atoms): 311 to 877 s each on 16 vCPUs (AMD EPYC).", "LDA forces on displaced atoms in VASP, 2 runs (24 atoms): 286 to 407 s each on 16 vCPUs (AMD EPYC, Intel Xeon).", "PBEsol levels on a fine mesh in VASP, 2 runs (24 atoms): 126 to 295 s each on 16 vCPUs (AMD EPYC, Intel Xeon)."]}